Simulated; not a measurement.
{"formula": "Zr3Al3C5", "space_group": "P6_3/mmc", "property": "vacancy", "of": {"defect": "Zr vacancy", "site": ["Zr", "4f", "1/3", "2/3", 0.5955], "charge": 0}, "method": {"name": "r²SCAN supercell, relaxed in a fixed cell", "program": "dft", "known_error": "In 25 pure metals the vacancy's energy was 0.3 eV from the measured one on average and up to 1.1 eV off; no alloy or metallic compound was checked, and of magnetic compounds only two oxides, whose O vacancies were 0.3 and 0.9 eV too high."}, "notes": ["It is in a supercell of 154 atoms that repeats every 8.9 Å.", "In the compound the chemical potential of Zr is at most its element's, and wherever it is lower, the vacancy costs less by as much.", "An element's sites are numbered in the order in which the structure lists them."], "structure": {"cell": {"a": 3.348, "c": 27.638}, "sites": [["Zr", "2a", 0, 0, 0], ["Zr", "4f", "1/3", "2/3", 0.5955], ["Al", "2b", 0, 0, 0.25], ["Al", "4f", "1/3", "2/3", 0.1774], ["C", "2c", "1/3", "2/3", 0.25], ["C", "4e", 0, 0, 0.1525], ["C", "4f", "1/3", "2/3", 0.0502]], "relaxed_in": "r²SCAN", "starting_structure": "a calculated one from the Materials Project"}, "values": {"formation_energy_with_its_atom_put_in_its_element_eV": 6.32, "the_same_with_no_atom_moved_eV": 8.32, "element_as": "ω-Zr (space group P6/mmm, lower in r²SCAN than its usual form)", "change_of_net_moment_muB": 0.0}, "ground_state": {"method": "r²SCAN", "program": "dft", "energy_above_hull_meV_per_atom": 0, "magnetic_order": "none"}, "notes_on_the_results": {"notes": ["Of the sites that DFT relaxed, the cheapest is Zr2. The energy with no atom moved is rough, since it adds the gain by relaxing as found on the relaxation's coarser k-points.", "Relaxing moves the nearest atoms: 6 C by 0.15 Å outwards on average. The distances that shorten by 0.4 Å or more, to under 3.6 Å, are 3 Al–C from 2.70 to 2.28 Å.", "The final run's finer k-points raised the vacancy's energy by 0.35 eV, which is included. A learned potential (PET-OMat) gave DFT its first guesses, and found no other low minimum by pushing the atoms around this vacancy. Four further starting structures for DFT had two opposite C inside the vacancy as a dimer, which published calculations find lowest in rock-salt carbides of Ti, Zr, Hf and V, though not of Nb or Ta (Smirnova et al., arXiv:2310.04841). Those gave no lower form. Also relaxed: Zr1 from its first guess, 1.61 eV higher (its largest move is Al's 0.19 Å); Zr2 from a starting structure with a dimer, 5.39 eV higher (its largest move is C's 2.81 Å and its shortest new contact is C–C at 1.52 Å); Zr1 from a starting structure with a dimer, 5.45 eV higher (its largest move is C's 2.51 Å and its shortest new contact is C–C at 1.53 Å); Zr1 from a starting structure with a dimer, 5.57 eV higher; Zr2 from a starting structure with a dimer, 5.59 eV higher. That comparison is only on the relaxation's coarser k-points."]}, "run_times": {"this_property": ["Choice of a supercell: 1 s on 16 vCPUs (AMD EPYC).", "The learned potential PET-OMat, relaxations of a supercell with a vacancy (153 atoms, 2 defect positions): 1.7 min on 16 vCPUs (AMD EPYC).", "r²SCAN relaxation in a fixed cell, 7 runs (9 k-points): from 47 s (153 atoms, 5 steps) to 4.7 min (153 atoms, 12 steps) on 16 vCPUs (AMD EPYC), summing to 15 min.", "r²SCAN single point, 17 runs: from 26 s (153 atoms, 9 k-points) to 7.3 min (153 atoms, 147 k-points) on 16 vCPUs (AMD EPYC), summing to 37 min.", "r²SCAN single point (22 atoms, 63 k-points): 28 s on 4 vCPUs (Intel Xeon 6975P-C).", "Together these used 14 vCPU-hours.", "Its runs, timed or not, include those on the perfect crystal, but not any shared ones behind its element's energy."]}}